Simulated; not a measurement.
{"formula": "Na2PtRh2Se6", "space_group": "C2/m", "property": "electric field gradients and quadrupole couplings", "method": {"name": "r²SCAN", "program": "dft", "known_error": "In our tests on 74 crystals, 83 quadrupole couplings of various elements lay typically 10% from the measured ones, and within 25% four times in five, though small ones can be far off."}, "notes": ["The gradients are for atoms at rest. Vzz is the tensor's principal value of largest size. A coupling is the size of eQVzz/h, for the isotope's tabulated quadrupole moment Q (Stone, IAEA, INDC(NDS)-0833, 2021). A site's number counts its element's sites in the structure's order.", "Spin–orbit coupling is left out, which can move the gradients at and beside Pt. In our tests it moved some heavy elements' by next to nothing, and Bi's in Bi₂Se₃ by over half."], "values": {"sites": {"Na": {"Vzz_1e21_V_per_m2": -0.23, "asymmetry": 0.26, "Vzz_axis": "at 50° to its shortest bond (to Se)", "isotope": "23Na", "quadrupole_coupling_size_MHz": 0.583, "highest_NQR_line_MHz": 0.295}, "Pt": {"Vzz_1e21_V_per_m2": null}, "Rh": {"Vzz_1e21_V_per_m2": 3.27, "asymmetry": 0.32}, "Se1": {"Vzz_1e21_V_per_m2": 13.4, "asymmetry": 0.56}, "Se2": {"Vzz_1e21_V_per_m2": 11.9, "asymmetry": 0.72}}}, "structure": {"cell": {"a": 6.472, "b": 11.236, "c": 7.099, "beta": 107.47}, "sites": [["Na", "4g", 0, 0.1637, 0], ["Pt", "2c", 0, 0, 0.5], ["Rh", "4h", 0, 0.3322, 0.5], ["Se", "4i", 0.2713, 0, 0.308], ["Se", "8j", 0.229, 0.1677, 0.6883]], "relaxed_in": "r²SCAN", "starting_structure": "a calculated one from the Alexandria database"}, "ground_state": {"method": "r²SCAN", "program": "dft", "energy_above_hull_meV_per_atom": 11, "magnetic_order": "none"}, "notes_on_the_results": {"notes": ["In 10²¹ V/m², Vzz comes out as +9.45 (asymmetry 0.69) at Pt. That isn't given as a value, since it's what is left of large parts that cancel, on which our codes have disagreed.", "The remaining notes are on the crystal's structure and ground state.", "At its size, the gap in r²SCAN is typically 20 to 40% too narrow, by our tests, and can be under half the real one."]}, "run_times": {"this_property": ["r²SCAN single point with electric field gradients (11 atoms, 160 k-points): 35 s on 4 vCPUs (Intel Xeon)."]}}